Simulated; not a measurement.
{"formula": "BaSO4", "space_group": "Pnma", "property": "the electronic and static permittivities, Born charges and optical vibrations at Γ", "method": {"name": "the dielectric response, starting from the crystal as relaxed in BLYP", "program": "our DFT code", "run_in": "BLYP", "as_run": ["Our DFT code calculated the response to a field and the vibrations at Γ by perturbation theory in BLYP, for the relaxed crystal."], "by_quantity": ["birefringence: BLYP, of the electrons alone, at long wavelengths; in size", "refractive index: BLYP, of the electrons alone, at long wavelengths"], "in_general": "Perturbation theory gives the electronic permittivity and, except in most magnets, the Born charges. Where it can't take the ground state's functional, another stands in. Harmonic vibrations give the ions' part. Against measurements, r²SCAN's electronic permittivity was typically 5% off (HSE06's 2%), at worst 31% high or 66% low, and the top frequency 3%. Across 120 crystals, r²SCAN's static permittivity was typically 4% off below 20, and 21% above. Our DFT code gives the electrons' response and force constants. A repeat uses VASP. Our own scripts take slopes where runs give only forces or Berry phases, impose symmetry and sum rules, find the modes, and apply Gonze and Lee's formulas."}, "notes": ["Our DFT code calculated the response to a field and the vibrations at Γ by perturbation theory in BLYP, for the relaxed crystal."], "caution": "Some of these results are doubtful; see the notes after them.", "structure": {"cell": {"a": 9.073, "b": 5.664, "c": 7.344}, "sites": [["Ba", "4c", 0.1864, 0.25, 0.1561], ["S", "4c", 0.0603, 0.25, 0.6885], ["O", "4c", 0.1789, 0.25, 0.5464], ["O", "4c", 0.4099, 0.25, 0.8916], ["O", "8d", 0.079, 0.0337, 0.808]], "relaxed_in": "BLYP", "starting_structure": "a measured one from the Crystallography Open Database"}, "values": {"electronic_permittivity": 2.73, "static_permittivity": null, "refractive_index": 1.652, "birefringence": 0.013, "lowest_optical_vibration_at_Γ_in_cm⁻¹": 21, "highest_vibration_at_Γ_without_the_longitudinal_shift_in_cm⁻¹": 1145, "highest_vibration_at_Γ_with_the_longitudinal_shift_in_cm⁻¹": 1157}, "notes_on_the_results": {"notes": ["Electronic permittivity ε∞, with the ions held: 2.76 along a, 2.71 along b and 2.72 along c, with a mean of 2.73. Well below the gap and above the vibrations, the mean gives a refractive index of 1.652, and the birefringence is 0.013.", "Born charges in e, as means over directions: Ba +2.76, S +3.40, O1 −1.51 (principal values −2.30, −1.16 and −1.06), O2 −1.47 (principal values −2.45, −1.01 and −0.95), O3 −1.59 (principal values −2.31, −1.26 and −1.20).", "The static permittivity is too unsure to count as a result. It rests on a polar vibration so soft, at 37 cm⁻¹, that a small error in the forces would change it by more than a fifth. As calculated, the static permittivity would be 9.77 along a, 36.5 along b and 10.2 along c, with a mean of 18.8. The polar vibrations' mean frequency, weighted by what each adds and taken over inverse squares, is only roughly 45 cm⁻¹.", "Optical vibrations at Γ, without the longitudinal shift, run from 21 to 1145 cm⁻¹, and number 69. The lowest one's kinetic energy is 72% Ba and 28% O, and the highest one's 54% O and 46% S. With the field that a long polar wave brings, the highest frequency in any direction is 1157 cm⁻¹."], "on_the_method": {"caveats": ["The static permittivity is too unsure to count as a result. It rests on a polar vibration so soft, at 37 cm⁻¹, that a small error in the forces would change it by more than a fifth."]}}, "run_times": {"this_calculation": ["Our DFT code, BLYP DFPT Γ-point phonons, permittivity and Born charges with their ground state (24 atoms, 24 k-points): 2.8 min on 16 vCPUs (AMD EPYC)."]}}